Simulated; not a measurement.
{"formula": "FrTl2F7", "space_group": "Cmmm", "property": "band gap", "method": {"name": "HSE06, without phonons or spin–orbit coupling, but for the values that name the coupling", "program": "dft", "known_error": "In our tests on ten halides of Tl or Pb, HSE06 without spin–orbit coupling missed the measured gap by 0.3 eV on average, either way."}, "notes": ["The change that spin–orbit coupling makes to the gap is from HSE06 made self-consistent with it.", "Coordinates of k are in the reciprocal axes of the conventional cell.", "The remaining notes are on the crystal's structure and ground state.", "Nearly all the compounds of Fr from which the hull is built are copies of like elements' compounds, so a missing competing phase is likelier than usual."], "values": {"band_gap_eV": 3.77, "gap_type": "indirect", "valence_top_at": "zone-boundary point k = (0, 1, 0.5)", "conduction_bottom_at": "Γ", "least_direct_gap_eV": 3.94, "least_direct_gap_at": "Γ", "band_gap_with_spin_orbit_eV": 3.36, "least_direct_gap_with_spin_orbit_eV": 3.6}, "structure": {"cell": {"a": 6.847, "b": 11.731, "c": 4.401}, "sites": [["Fr", "2a", 0, 0, 0], ["Tl", "4j", 0, 0.3101, 0.5], ["F", "2c", 0.5, 0, 0.5], ["F", "4i", 0, 0.299, 0], ["F", "8q", 0.1891, 0.1486, 0.5]], "relaxed_in": "r²SCAN", "starting_structure": "a guess, made by putting other elements into another crystal's structure, with its cell estimated from like compounds, by learned potentials and a fit to DFT's volumes"}, "ground_state": {"method": "r²SCAN", "program": "dft", "energy_above_hull_meV_per_atom": 0, "band_gap_eV": 2.6, "band_gap_with_spin_orbit_eV": 2.37, "magnetic_order": "none"}, "run_times": {"this_property": ["HSE06 single point with band energies, 2 runs (10 atoms): 18 s (36 k-points, bands at 1 k-point) and 29 s (60 k-points, bands at 3 k-points) on 16 vCPUs (Intel Xeon).", "HSE06+SOC single point with band energies (10 atoms, 36 k-points, bands at 1 k-point): 2.6 min on 32 vCPUs (Intel Xeon).", "Together these used 97 vCPU-minutes."]}}